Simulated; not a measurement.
{"formula": "Ge2S3", "space_group": "Pnma", "property": "point defect", "of": {"defect": "S vacancy", "site": ["S", "4c", 0.2664, 0.25, 0.709]}, "method": {"name": "HSE06 supercell at one k-point, with the atoms held where r²SCAN+rVV10 left them after a search in PBEsol, and corrected for its size", "program": "VASP 6.6.1, with our DFT code for the band gap and the permittivities, and pydefect 0.10.1 for the correction", "known_error": "Seven anion vacancies' levels were 0.5 eV from measured ones on average."}, "notes": ["Charges from +2 to −2 were calculated, in a supercell of 80 atoms whose images lie 11.2 Å apart. There, at one mean-value k-point, away from Γ, VASP relaxed 16 defect structures with PBEsol, and then, with r²SCAN+rVV10, the best at each charge that the defect held. A relaxation stops, often at its first step in the second functional, once it is predicted to gain under 4 meV more in the first or 8 meV in the second, and that gain is counted. One that runs out of steps may have up to 50 meV left. The size correction (after Kumagai and Oba) uses a static permittivity of 13 to 21 by axis. Of three sites it is on the one that is lowest at a charge of 0, by 0.17 and 0.22 eV in PBEsol. Its other charges were started only there, and on another site its levels may differ."], "caution": "Some of these results are doubtful; see the notes after them.", "values": {"host_band_gap_eV": 0.99, "stable_charges": null, "transition_levels": [{"charges": "+2/0", "above_valence_band_eV": null, "below_conduction_band_eV": null}]}, "structure": {"cell": {"a": 8.741, "b": 3.472, "c": 13.639}, "sites": [["Ge", "4c", 0.0546, 0.25, 0.1631], ["Ge", "4c", 0.1523, 0.25, 0.5518], ["S", "4c", 0.025, 0.25, 0.3962], ["S", "4c", 0.1759, 0.25, -0.0011], ["S", "4c", 0.2664, 0.25, 0.709]], "relaxed_in": "r²SCAN+rVV10", "starting_structure": "a guess, made by putting other elements into another crystal's structure, and relaxing or resizing it with learned potentials"}, "ground_state": {"method": "r²SCAN+rVV10", "program": "our DFT code", "energy_above_hull_meV_per_atom": 83, "magnetic_order": "none"}, "notes_on_the_results": {"notes": ["VASP then ran HSE06 on two of the defect's structures and on the perfect cell, with the atoms held. Those are the states that were stable in r²SCAN or might become so, and the hybrid hasn't tested any other charge. The valence-band top is the perfect cell's highest level, moved by r²SCAN's step from its k-point to the true top, and the gap of 1.0 eV is HSE06's by our DFT code.", "As the Fermi level rises through the gap, the defect's charge seems to go from +2 to 0. (+2/0) isn't settled: at a charge of +1, its electron might trap itself in so polar a crystal, and no distortion that would trap it was calculated. Whatever that state's energy, the charges +2 and 0 cross 0.10 eV above the valence-band top and 0.89 eV below the conduction-band bottom. The charge of 0 may not be stable at all, since the state at a charge of +1 may lie lower. No negative state was found to be stable in the gap.", "Counting from the valence-band top, the study from r²SCAN+rVV10's energies, in the same gap, has (+2/0) unsettled at 0.07 eV.", "At a charge of 0, its 3 nearest Ge (at first 2.37 to 2.42 Å away) move by up to 0.6 Å outwards and 0.4 Å inwards, and 4 atoms have between them formed 1 Ge–S bond of 2.59 Å and 1 Ge–Ge bond of 2.68 Å. At a charge of +2, its 3 nearest Ge (at first 2.37 to 2.42 Å away) move about 0.45 Å outwards.", "The remaining notes are on the crystal's structure and ground state.", "At its size, the gap in r²SCAN+rVV10 is typically 20 to 40% too narrow, by our tests, and can be under half the real one."]}, "run_times": {"this_property": ["Our DFT code, r²SCAN single point, 2 runs (20 atoms): 10 s (20 k-points) and 21 s (96 k-points) on 4 vCPUs.", "Our DFT code, r²SCAN single point with band energies, 2 runs (20 atoms, 60 k-points): 8 s (bands at 26 k-points) and 14 s (bands at 85 k-points) on 16 vCPUs (AMD EPYC).", "Our DFT code, r²SCAN single point with band energies (20 atoms, 60 k-points, bands at 7 k-points): 15 s on 4 vCPUs (AMD EPYC).", "Our DFT code, HSE06 single point with band energies (20 atoms, 32 k-points, bands at 5 k-points): 3.5 min on 32 vCPUs (AMD EPYC).", "Our DFT code, r²SCAN single point with band energies (20 atoms, 72 k-points, bands at 4 k-points): 23 s on 4 vCPUs (Intel Xeon).", "Our DFT code, r²SCAN DFPT Γ-point phonons, permittivity and Born charges with their ground state (20 atoms, 96 k-points, further k-points of its own for the field's response): 1.8 min on 16 vCPUs (AMD EPYC).", "pydefect, finite-size charge corrections, 14 runs: 2 s each on 4 vCPUs, summing to 28 s.", "Its runs, timed or not, include those on the perfect crystal, and the semilocal search for the defect's structures."]}}